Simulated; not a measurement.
{"series": "Capture at the (0/-1) level of Ru on a group-IV site, in several hosts", "what_changes": "the host", "about": "These values are gathered from the members' own records, and the series may have further members that aren't given here. A pair of members is compared in the methods that have both. The methods disagree on it if two put it in opposite orders, each by more than any stated margin, and it's otherwise too close to tell if one is within that margin. Signs are counted likewise. A percentage is null where the mean size is within the margin. Agreement between methods doesn't show that they're right.", "quantities": [{"quantity": "the level above the valence band, in eV", "methods_and_checks": ["DFT, in supercells of 120 to 224 sites, with the screened hybrid HSE06, r²SCAN with 1/ε∞ of exact exchange (DD-r²SCAN), the middle-range hybrid HISS and plain r²SCAN. Each has its own band edges and its own curves, along the line between the two charges' minima. A small v is a vacancy. HSE06's levels passed their lab check, missing 55 measured ones, mostly in Si, Ge and GaN, by 0.13 eV on average (10% of the gap), while HISS's and r²SCAN's failed it. HSE06's differences within a host missed by 0.14 eV, nearly their own mean size, its only three in oxides were about 0.4 eV too shallow, and no gate oxide or silicon nitride was checked."], "members": [{"member": "Ru_Ge in germanium", "note": "Its own record has further notes. It's outside the gap in DD-r²SCAN and r²SCAN.", "HSE06": 0.76, "DD-r²SCAN": 0.72, "HISS": 0.86, "r²SCAN": 0.53}, {"member": "Ru_Si in 4H-SiC", "note": "It lies on the hexagonal site of Si.", "HSE06": 2.71, "DD-r²SCAN": 2.85, "HISS": 2.99, "r²SCAN": 2.35}, {"member": "Ru_C in diamond", "note": "It's outside the gap in r²SCAN.", "HSE06": 4.91, "DD-r²SCAN": 5.07, "HISS": 5.35, "r²SCAN": 4.39}], "agreement": {"margin": 0.03, "all methods": {"on_each_member's_sign": {"agree": 3, "disagree": 0}, "on_each_pair's_order": {"agree": 3, "disagree": 0}}, "DD-r²SCAN against HSE06": {"on_each_member's_sign": {"agree": 3, "disagree": 0}, "on_each_pair's_order": {"agree": 3, "disagree": 0}, "mean_difference": 0.0867, "mean_absolute_difference_as_percent_of_the_mean_size": 4.1, "mean_absolute_difference_in_changes_between_members_as_percent_of_their_mean_size": 4.8}, "HISS against HSE06": {"on_each_member's_sign": {"agree": 3, "disagree": 0}, "on_each_pair's_order": {"agree": 3, "disagree": 0}, "mean_difference": 0.273, "mean_absolute_difference_as_percent_of_the_mean_size": 9.8, "mean_absolute_difference_in_changes_between_members_as_percent_of_their_mean_size": 8.2}, "r²SCAN against HSE06": {"on_each_member's_sign": {"agree": 3, "disagree": 0}, "on_each_pair's_order": {"agree": 3, "disagree": 0}, "mean_difference": -0.37, "mean_absolute_difference_as_percent_of_the_mean_size": 13.2, "mean_absolute_difference_in_changes_between_members_as_percent_of_their_mean_size": 7.0}}}, {"quantity": "the mean of the two charges' relaxation energies, in eV", "methods_and_checks": ["DFT, in supercells of 120 to 224 sites, with the screened hybrid HSE06, r²SCAN with 1/ε∞ of exact exchange (DD-r²SCAN), the middle-range hybrid HISS and plain r²SCAN. Each has its own band edges and its own curves, along the line between the two charges' minima. A small v is a vacancy. These missed their lab check: 20 in HSE06, mostly in GaN, were too large by 0.17 eV on average (53% of their mean), as an offset and not a factor, though changes within a host were good to 28%."], "members": [{"member": "Ru_Ge in germanium", "note": "Its own record has further notes."}, {"member": "Ru_Si in 4H-SiC", "note": "It lies on the hexagonal site of Si.", "HSE06": 0.29, "DD-r²SCAN": 0.3, "HISS": 0.34, "r²SCAN": 0.25}, {"member": "Ru_C in diamond", "HSE06": 0.31, "DD-r²SCAN": 0.32, "HISS": 0.35, "r²SCAN": 0.23}]}, {"quantity": "the classical barrier to capturing an electron, in eV, where the level is in the gap and the curves give one under 2.5", "methods_and_checks": ["DFT, in supercells of 120 to 224 sites, with the screened hybrid HSE06, r²SCAN with 1/ε∞ of exact exchange (DD-r²SCAN), the middle-range hybrid HISS and plain r²SCAN. Each has its own band edges and its own curves, along the line between the two charges' minima. A small v is a vacancy. These missed their lab check: half of 16 in HSE06 were 0.12 to 2.3 eV where the measured activation energy is under 0.09, so a high one doesn't show that the real capture is slow."], "members": [{"member": "Ru_Ge in germanium", "note": "Its own record has further notes. HISS's rests on an extended curve."}, {"member": "Ru_Si in 4H-SiC", "note": "It lies on the hexagonal site of Si. r²SCAN's rests on an extended curve.", "HSE06": 0.02, "r²SCAN": 0.0}, {"member": "Ru_C in diamond", "note": "HSE06's, DD-r²SCAN's and HISS's rest on an extended curve.", "HSE06": 0.02, "DD-r²SCAN": 0.07}]}]}